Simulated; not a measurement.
{"formula": "Pt3Cu2Ag", "space_group": "P-3m1", "property": "electric field gradients and quadrupole couplings", "method": {"name": "r²SCAN", "program": "our DFT code", "known_error": "In our tests on 74 crystals, 83 quadrupole couplings of various elements lay typically 10% from the measured ones, and within 25% four times in five, though small ones can be far off."}, "notes": ["The gradients are for atoms at rest. Vzz is the tensor's principal value of largest size. A coupling is the size of eQVzz/h, for the isotope's tabulated quadrupole moment Q (Stone, IAEA, INDC(NDS)-0833, 2021). A site's number counts its element's sites in the structure's order. The gradients are calculated with harder PAW data than usual, which can change the gradients at elements other than Pt by about a tenth.", "Spin–orbit coupling is left out, which can move the gradients at and beside Pt. In our tests it moved some heavy elements' by next to nothing, and Bi's in Bi₂Se₃ by over half."], "caution": "Some of these results are doubtful; see the notes after them.", "structure": {"cell": {"a": 2.749, "c": 13.223}, "sites": [["Pt", "1a", 0, 0, 0], ["Pt", "2d", "1/3", "2/3", 0.3174], ["Cu", "2d", "1/3", "2/3", 0.8408], ["Ag", "1b", 0, 0, 0.5]], "relaxed_in": "r²SCAN", "starting_structure": "a calculated one from the Open Quantum Materials Database"}, "values": {"sites": {"Cu": {"Vzz_1e21_V_per_m2": -2.65, "asymmetry": 0.0, "isotope": "63Cu", "quadrupole_coupling_size_MHz": 14.1, "highest_NQR_line_MHz": 7.05}, "Ag": {"Vzz_1e21_V_per_m2": -4.28, "asymmetry": 0.0}}}, "ground_state": {"method": "r²SCAN", "program": "our DFT code", "energy_above_hull_meV_per_atom": 4, "magnetic_order": "none"}, "notes_on_the_results": {"notes": ["At Pt1, a coarser mesh of k-points changes the gradient by 10%.", "At Pt2, a coarser mesh of k-points changes the gradient by 20%.", "By Löwdin's projections, Pt1's d orbitals hold 9.09 electrons, and dxy + dx²−y² − (dxz + dyz)/2 − dz² is −0.23, with z along the axis of Vzz; Pt2's d orbitals hold 9.09 electrons, and dxy + dx²−y² − (dxz + dyz)/2 − dz² is −0.27, with z along the axis of Vzz. These counts move charge from anions to cations, so they compare only between sites with like neighbours, and to about 0.03 electron. A positive imbalance makes Vzz more positive, but uneven p orbitals, which aren't counted, often outweigh it.", "The gradient at Pt1 and Pt2 is what is left of large parts that cancel. In our repeats of gradients over 0.3 × 10²¹ V/m² that passed our other checks, our DFT code's and VASP's sizes differed by over a quarter at 3 of 36 sites of Pd and 12 of 55 of Pt.", "At Cu and Ag, a coarser mesh of k-points may change the gradient by up to a quarter, or by 0.04 × 10²¹ V/m² where it is small."]}, "run_times": {"this_property": ["Our DFT code, r²SCAN single point with electric field gradients (6 atoms, 4,500 k-points, 800 eV cutoff): 20 s on 16 vCPUs (AMD EPYC).", "Our DFT code, r²SCAN single point with electric field gradients (6 atoms, 2,304 k-points, 800 eV cutoff): 44 s on 4 vCPUs (AMD EPYC).", "Our DFT code, r²SCAN single point (6 atoms, 972 k-points): 17 s on 4 vCPUs (AMD EPYC).", "Together these used 9.4 vCPU-minutes."]}}